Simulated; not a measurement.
{"formula": "TaC", "space_group": "Fm-3m", "property": "dilute substitutional solute", "of": {"solute": "Ca", "on_the_site_of": "Ta"}, "method": {"name": "r²SCAN supercell, relaxed in a fixed cell and corrected for its strain", "program": "dft", "known_error": "In pure non-magnetic metals, plain r²SCAN missed 22 measured heats of solution by 0.13 eV on average and up to 0.5, 32 changes of volume by 0.6 Å³ and up to 3.8, with transition metals' the worst, and 18 bindings with a vacancy by 0.07 eV and up to 0.2, and all three heats at saturation were 0.3 to 0.7 eV too high; no compound was checked."}, "notes": ["One atom of Ca took the place of one of Ta in a supercell of 54 atoms that repeats every 9.5 Å, and the atoms were relaxed in the fixed cell.", "No site between the atoms was calculated. Each relaxation kept its starting symmetry, so a lower form with less would have been missed. Zero-point motion and the entropy of vibrations are left out.", "The values leave out spin–orbit coupling."], "values": {"replaces": "Ta", "heat_of_solution_from_its_element_eV": 0.17, "chemical_potential_of_the_replaced_atom_for_that_heat_from_its_element_eV": -1.38, "heat_of_solution_at_saturation_eV": 0.69, "change_of_volume_Å3_per_solute_atom": 4.7, "strongest_binding_with_a_neighbouring_vacancy_that_is_not_rare_at_that_chemical_potential_eV": 0.15, "that_vacancy_is_of": "C"}, "structure": {"cell": {"a": 4.462}, "sites": [["Ta", "4a", 0, 0, 0], ["C", "4b", 0.5, 0.5, 0.5]], "relaxed_in": "r²SCAN", "starting_structure": "a measured one from the Crystallography Open Database"}, "ground_state": {"method": "r²SCAN", "program": "dft", "energy_above_hull_meV_per_atom": 0, "magnetic_order": "none"}, "notes_on_the_results": {"notes": ["Its heat of solution on Ta is 0.17 eV, counted from fcc Ca (space group Fm-3m). That is for the growth of the host that favours the solute most, with a chemical potential, counted from the element at 0 K, of −1.38 eV for Ta, in equilibrium with elemental C. At saturation the heat on Ta is 0.69 eV, with chemical potentials, counted from the elements at 0 K, of −0.16 eV for Ca and −1.02 eV for Ta, in equilibrium with solid Ta₆C₅ (structure by analogy) and solid Ca₂C₃ from our own calculations. That heat depends on how stable solid Ta₆C₅ and solid Ca₂C₃ really are, for which only a predicted structure was used. The higher that is, the less dissolves there. The other elements' sites weren't calculated, and may be cheaper.", "Relaxing moves the nearest atoms: 6 C by 0.09 Å outwards on average. By the cell's stress and the host's bulk modulus, each atom of Ca would swell the crystal by 4.7 Å³, or 43% of a mean atom's volume. For the fixed cell's strain, 0.03 eV has been taken off its energy there. No moment was put on the solute.", "Its binding energy with a vacancy of C at 2.23 Å is 0.15 eV, so they attract. There the Ca, which is on Ta, moves 0.11 Å towards the empty site. With other neighbours it is −0.73 eV for Ta at 3.16 Å. Each is counted from the solute and the vacancy in cells of their own, with every cell corrected for its strain. A lone vacancy takes 0.65 eV on C and 1.86 eV on Ta, in the growth for which the heat of solution is given. A kind that takes over 0.3 eV more than the cheapest is rare, and its binding doesn't count."]}, "run_times": {"this_property": ["Choice of a supercell: 5 s on 16 vCPUs (Intel Xeon).", "r²SCAN single point, 3 runs (2 atoms, 18×18×18 k-mesh): 5 to 10 s each on 4 vCPUs (Intel Xeon), summing to 22 s.", "r²SCAN single point, 14 runs: from 12 s (54 atoms, 3×3×3 k-mesh, spin-polarised) to 98 s (54 atoms, 6×6×6 k-mesh) on 16 vCPUs, summing to 9.1 min.", "r²SCAN relaxation in a fixed cell, 10 runs (3×3×3 k-mesh): from 7 s (54 atoms, 5 steps) to 37 s (54 atoms, 8 steps) on 16 vCPUs, summing to 3.4 min.", "Together these used 3.4 vCPU-hours.", "Its runs, timed or not, include those on the perfect crystal, but not any shared ones behind its elements' energies and its competing phases."]}}